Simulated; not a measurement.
{"formula": "Hf3Ti", "space_group": "P6_3/mmc", "property": "relaxed structure and formation energy", "method": {"name": "r²SCAN", "program": "dft", "known_error": "On alloys and other crystals with few anions or none in our tests, it missed measured formation enthalpies by 0.05 eV per atom and volumes by 1.5% on average. Its competing phases and elements may have used any of our builds. Put on one zero, their energies agreed within 0.13 meV per atom in nine of ten, but about one magnetic run in fifty ended in another state."}, "notes": ["A learned potential took the relaxation's first steps, and DFT finished it. No distortion of lower symmetry was looked for, except any that an order of spins or orbitals brings, so the crystal may be unstable against one.", "The values with spin–orbit coupling rest on a further run, with no atom moved. All the others leave it out.", "The hull is built from a list of measured and predicted phases of these elements, in the same method. Most of those were relaxed by a learned potential and then loosely by DFT, which in a few left the potential's cell as it was.", "In our tests the cohesive energies of 22 transition metals missed by 0.4 eV per atom on average, and a compound carries its elements' errors in proportion.", "The states at the Fermi level are averaged over about 0.1 eV.", "The formation energy is relative to hcp Hf and ω-Ti (lower in r²SCAN than its usual form).", "Our list of phases has no other structure of this formula, so none was compared."], "structure": {"cell": {"a": 6.284, "c": 4.94}, "sites": [["Hf", "6h", 0.8301, 0.6602, 0.25], ["Ti", "2c", "1/3", "2/3", 0.25]], "relaxed_in": "r²SCAN", "before_relaxation": {"source": "a calculated one from the Open Quantum Materials Database", "space_group": "P6_3/mmc", "cell": {"a": 6.266, "c": 4.941}, "sites": [["Hf", "6h", 0.8301, 0.6602, 0.25], ["Ti", "2c", "1/3", "2/3", 0.25]]}}, "values": {"formation_energy_eV_per_atom": 0.026, "energy_above_hull_meV_per_atom": 32, "cohesive_energy_eV_per_atom": 5.92, "band_gap_eV": 0.0, "states_at_fermi_level_per_eV_per_atom": 0.7, "unenhanced_sommerfeld_coefficient_mJ_per_K2_per_mol_of_atoms": 1.66, "density_g_per_cm3": 11.47, "volume_Å3_per_atom": 21.11, "magnetic_order": "none", "formation_energy_with_spin_orbit_eV_per_atom": 0.024, "band_gap_with_spin_orbit_eV": 0.0, "states_at_fermi_level_with_spin_orbit_per_eV_per_atom": 0.72, "dimensions_of_bonding": 3, "is_polar": false, "nearest_neighbours_Å": {"Hf–Ti": 3.04}, "neighbours": {"Hf": "4 Ti (2 at 3.04 and 2 at 3.14 Å) and 8 Hf (2 at 3.08, 4 at 3.09 and 2 at 3.20 Å) [anticuboctahedron]", "Ti": "12 Hf (6 at 3.04 and 6 at 3.14 Å) [anticuboctahedron]"}, "lowest_mixture_of_other_formulas": [{"formula": "Hf", "share_of_atoms": 0.625}, {"formula": "HfTi2", "space_group": "P6/mmm", "share_of_atoms": 0.375, "formation_energy_eV_per_atom": -0.017, "structure_is_from": "OQMD"}], "energy_above_that_mixture_meV_per_atom": 32}, "notes_on_the_results": {"notes": ["The relaxed crystal is itself among the listed phases, one from OQMD.", "No lower state came from starting with parallel or opposed spins."]}, "run_times": {"relaxation_and_ground_state": ["The learned potential PET-MAD, first guess at the structure, which DFT may not use (8 atoms): 12 s on 4 vCPUs (AMD EPYC).", "r²SCAN single point, 13 runs (8 atoms): from 10 s (288 k-points, light settings) to 51 s (252 k-points, spin-polarised, light settings) on 4 vCPUs (AMD EPYC), summing to 4.8 min.", "r²SCAN single point, 4 runs (spin-polarised, light settings): from 21 s (8 atoms, 252 k-points) to 30 s (16 atoms, 144 k-points) on 16 vCPUs (AMD EPYC), summing to 99 s.", "r²SCAN relaxation (8 atoms, 288 k-points, 5 steps): 18 s on 4 vCPUs (AMD EPYC).", "r²SCAN single point with band energies (8 atoms, 392 k-points, bands at 136 k-points): 27 s on 4 vCPUs (AMD EPYC).", "r²SCAN single point with density of states (8 atoms, 150 k-points, 1,200-point k-mesh for the density of states): 19 s on 4 vCPUs (AMD EPYC).", "r²SCAN+SOC single point with density of states (8 atoms, 150 k-points, 1,200-point k-mesh for the density of states): 22 s on 16 vCPUs (AMD EPYC).", "Together these used 57 vCPU-minutes."]}}